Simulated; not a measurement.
{"formula": "YRh4Ag", "space_group": "F-43m", "property": "band gap", "method": {"name": "HSE06, without phonons or spin–orbit coupling", "program": "dft", "known_error": "In our tests HSE06 closed several narrow gaps, of up to 0.3 eV, and an optical one of 0.75 eV. A zero can also be false where the real crystal has a lower symmetry."}, "caution": "The crystal's structure or ground state is in some doubt; see the notes after the results.", "structure": {"cell": {"a": 7.368}, "sites": [["Y", "4a", 0, 0, 0], ["Rh", "16e", 0.6245, 0.6245, 0.6245], ["Ag", "4c", 0.25, 0.25, 0.25]], "relaxed_in": "r²SCAN", "starting_structure": "a calculated one from the Alexandria database"}, "values": {"band_gap_eV": 0.0}, "ground_state": {"method": "r²SCAN", "program": "dft", "energy_above_hull_meV_per_atom": 81, "band_gap_eV": 0.0, "magnetic_order": "none", "kind_of_order_is_decided_in_this_method": false}, "notes_on_the_results": {"notes": ["The remaining notes are on the crystal's structure and ground state.", "The magnetic order is undecided, since the lowest states are too close to rank with confidence."]}, "run_times": {"this_property": ["HSE06 single point with band energies (6 atoms, 5×5×5 k-mesh, bands at 6 k-points): 20 s on 16 vCPUs (Intel Xeon)."]}}